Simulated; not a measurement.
{"series": "S in place of the N on the dangling bonds in a stack of Si₄O₅N₂ on Si(001)", "what_changes": "the site", "about": "These values are gathered from the members' own records, and the series may have further members that aren't given here. A pair of members is compared in the methods that have both. The methods disagree on it if two put it in opposite orders, each by more than any stated margin, and it's otherwise too close to tell if one is within that margin. Signs are counted likewise. A percentage is null where the mean size is within the margin. Agreement between methods doesn't show that they're right.", "quantities": [{"quantity": "the energy that passivation takes up, in eV, with atoms exchanged with their elements and the Fermi level at mid-gap in Si", "methods_and_checks": ["Plane-wave PAW DFT, with waves that fade out about a cutoff of 510 eV and end at 561, the one k-point (¼, ¼, ¼) and 0.01 eV of Gaussian smearing. The meta-GGA r²SCAN and the screened hybrid HSE06 each relaxed all the atoms, at a fixed lattice. The learned potential PET-MAD proposed the forms. Each defect is in its lowest held charge, and a group such as OH is whole unless a note says otherwise. A layer's band edges are calculated apart, in the same functional on a k-mesh, and lined up by the potential at its inner atoms. They are the bulk material's, and lack a thin layer's confinement, though a monolayer's are those of the lone sheet. A crystal's have r²SCAN's shift from spin–orbit coupling, which nothing else has, and a glass's lie in the tails of its bands. Against 10 measured activation energies of H₂'s reaction with dangling bonds and of the H's loss, with zero-point terms, HSE06 was 0.35 eV off on average (16% of their size). That missed our marks, but beat predicting no change between like cases. The others' mean misses were: HISS 0.36 eV (17%), r²SCAN 0.39 eV (18%). At the Si and Ge of a channel, its barriers counted from H₂ in the gas were on average 0.33 eV too low (21%), and its energies to free an H atom 0.48 eV too high (18%). Some of the measured barriers count from H₂ dissolved in the oxide, which could move that first error by 0.1 eV (6%) either way. Those are all in Si, SiGe, SiC or SiO₂, and no other material's, passivant's or step's energy was checked. r²SCAN's anharmonic X–H stretches were on average 2.6% from 12 measured ones, some of them on free surfaces. That failed our check, as it did no better between like cases than predicting no change. Against 10 measured levels of dangling bonds at Si and SiC under SiO₂, HSE06 was 0.58 eV off on average (28% of the gap). That failed our check, as it did no better between like cases than predicting no change. On Si its +1/0 levels were on average 0.31 eV too low (28%), and its 0/−1 levels 0.13 eV too high (12%). On SiC those of a C adatom over a second-layer C, which may not be the measured centre, were 2.01 eV too high (62%). Against 46 measured levels of main-group defects in bulk crystals, placed in the middle of such stacks' channels, HSE06 gave a value for 43, and was 0.13 eV off on average (7% of the gap). That missed our marks, but beat predicting no change between like cases. Against 24 measured levels of transition metals placed likewise, HSE06 was 0.18 eV off on average (13% of the gap). That passed our check. Against 9 measured levels in insulators, which are less surely assigned, HSE06 gave a value for 7, and was 0.54 eV off on average (8% of the insulator's calculated gap), mostly too low. That missed our marks, but beat predicting no change between like cases. Against 36 measured valence offsets at insulators, HSE06 was 0.73 eV off on average (36% of their size), mostly too low. That missed our marks, but beat predicting no change between like cases. HSE06's isotropic hyperfine couplings were a median of 22% from 9 measured ones. That missed our marks, but beat predicting no change between like cases."], "members": [{"member": "a dangling bond on N, backed by two Si, at H144, 4.5 Å into the amorphous Si₄O₅N₂ from interface 2, Si(001) under Si₄O₅N₂", "note": "At mid-gap HSE06 has the charge −1 when bare, and 0 with the passivant.", "HSE06": -1.11, "HISS": -1.21, "r²SCAN": -0.88}, {"member": "a dangling bond on N, backed by two Si, at H146, 3.7 Å into the amorphous Si₄O₅N₂ from interface 2, Si(001) under Si₄O₅N₂", "note": "At mid-gap HSE06 has the charge −1 when bare, and 0 with the passivant.", "HSE06": -1.34, "HISS": -1.45, "r²SCAN": -1.1}], "agreement": {"margin": 0.05, "all methods": {"on_each_member's_sign": {"agree": 2, "disagree": 0}, "on_each_pair's_order": {"agree": 1, "disagree": 0}}, "HISS against HSE06": {"on_each_member's_sign": {"agree": 2, "disagree": 0}, "on_each_pair's_order": {"agree": 1, "disagree": 0}, "mean_difference": -0.105, "mean_absolute_difference_as_percent_of_the_mean_size": 8.6, "mean_absolute_difference_in_changes_between_members_as_percent_of_their_mean_size": 4.3}, "r²SCAN against HSE06": {"on_each_member's_sign": {"agree": 2, "disagree": 0}, "on_each_pair's_order": {"agree": 1, "disagree": 0}, "mean_difference": 0.235, "mean_absolute_difference_as_percent_of_the_mean_size": 19.2, "mean_absolute_difference_in_changes_between_members_as_percent_of_their_mean_size": 4.3}}}]}